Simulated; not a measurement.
{"formula": "MgPtF6", "space_group": "R-3", "property": "Seebeck coefficient against doping and temperature", "of": {"carriers": "electrons"}, "method": {"name": "Boltzmann equation at a constant relaxation time, on r²SCAN's bands with spin–orbit coupling", "program": "The DFT code and BoltzTraP2 26.3.1", "known_error": "In our only tests with gaps over 1 eV in r²SCAN, on three oxides and TiCoSb, whose gaps reach 2.2 eV, it fell short of all 14 measured coefficients, typically by a third."}, "notes": ["BoltzTraP2 interpolated the bands from 83 k-points that symmetry leaves distinct, and misses further points near the edges by about 1 meV.", "Each mass is that of one parabolic band with as many electrons and the same conductivity or Seebeck coefficient.", "The values without an axis are for grains of all orientations side by side.", "While one sign of carrier conducts, the coefficient depends on how the relaxation time changes with energy, and not on its length. The second set of values has scattering in proportion to the density of states, which in doped crystals missed measurements by more, nearly always falling short, and sometimes had the wrong sign.", "Doping only moves the Fermi level in the static crystal's bands, which is crude at 10²¹ per cm³. Phonon drag and polarons are left out, and whether the crystal can be so doped or so heated isn't calculated.", "The remaining notes are on the crystal's structure and ground state.", "In our tests on compounds of Rh, Ir, Pd, Pt or Au with oxygen or a halogen, the gap in r²SCAN was typically 30 to 50% narrower than HSE06's, which may itself be too wide.", "With spin–orbit coupling a gap in r²SCAN is usually too narrow, so it needn't be nearer the real one than the gap without."], "caution": "Some of these results are doubtful; see the notes after them.", "structure": {"cell": {"a": 4.985, "c": 13.666}, "sites": [["Mg", "3a", 0, 0, 0], ["Pt", "3b", 0, 0, 0.5], ["F", "18f", 0.0056, 0.3627, 0.2494]], "relaxed_in": "r²SCAN", "starting_structure": "a calculated one, made by putting other elements into a structure from the Materials Project or the Crystallography Open Database and relaxing it with the learned potential PET-OMat"}, "values": {"net_doping_per_cm3": [1e+18, 1e+19, 1e+20, 1e+21], "seebeck_coefficient_microvolt_per_K": {"300 K": [-780, -582, -384, -191], "600 K": [-838, -640, -441, -243], "900 K": [-863, -665, -466, -267]}, "seebeck_coefficient_with_scattering_by_density_of_states_microvolt_per_K": {"300 K": [-726, -528, -331, -143], "600 K": [-804, -605, -407, -210], "900 K": [-839, -640, -442, -243]}, "seebeck_coefficient_by_axis_microvolt_per_K": {"a": {"300 K": [-787, -589, -391, -198], "600 K": [-841, -642, -444, -245], "900 K": [-862, -664, -465, -266]}, "c": {"300 K": [-774, -575, -377, -184], "600 K": [-835, -637, -438, -240], "900 K": [-864, -666, -467, -268]}}, "conductivity_over_relaxation_time_1e18_per_ohm_m_s": {"300 K": [0.0049, 0.049, 0.49, 4.5], "600 K": [0.0031, 0.031, 0.31, 2.9], "900 K": [0.0021, 0.021, 0.21, 2.0]}, "conductivity_over_relaxation_time_by_axis_1e18_per_ohm_m_s": {"a": {"300 K": [0.0036, 0.036, 0.36, 3.4], "600 K": [0.0024, 0.024, 0.23, 2.2], "900 K": [0.0016, 0.016, 0.16, 1.5]}, "c": {"300 K": [0.0076, 0.076, 0.75, 6.9], "600 K": [0.0046, 0.046, 0.45, 4.3], "900 K": [0.0031, 0.031, 0.31, 2.9]}}, "fermi_level_above_the_conduction_band_bottom_eV": {"300 K": [-0.18, -0.12, -0.06, 0.01], "600 K": [-0.41, -0.29, -0.18, -0.05], "900 K": [-0.67, -0.49, -0.31, -0.13]}, "conductivity_mass_in_electron_masses": {"300 K": [5.7, 5.7, 5.8, 6.2], "600 K": [9.1, 9.1, 9.2, 9.7], "900 K": [13, 13, 13, 14]}, "seebeck_mass_in_electron_masses": {"300 K": [9.2, 9.2, 9.2, 8.9], "600 K": [7.2, 7.2, 7.2, 6.9], "900 K": [5.8, 5.8, 5.8, 5.6]}, "highest_power_factor_over_relaxation_time_1e10_W_per_m_K2_s": {"300 K": 16, "600 K": 17, "900 K": 14}, "doping_at_that_power_factor_per_cm3": {"300 K": 1e+21, "600 K": 1e+21, "900 K": 1e+21}, "seebeck_coefficient_at_that_power_factor_microvolt_per_K": {"300 K": -191, "600 K": -243, "900 K": -267}, "gap_of_these_bands_eV": 2.89}, "ground_state": {"method": "r²SCAN", "program": "dft", "energy_above_hull_meV_per_atom": 0, "magnetic_order": "none"}, "notes_on_the_results": {"notes": ["The electrons are so heavy that they may hop rather than move in bands, which the calculation assumes.", "The bands have a gap of 2.89 eV, against a gap of 3.03 eV without spin–orbit coupling.", "Within 0.3 eV of their bottom, the conduction bands have minima at the zone-boundary point k = (0, 0.5, 1) (3 valleys) and at the zone-boundary point k = (0, 0, 1.5) (one valley, 0.20 eV higher). Here k is in the reciprocal axes of the conventional cell. Valleys with a barrier of under 15 meV between them count as one.", "The highest power factor is sought among the dopings of 10¹⁷ to 10²¹ per cm³ that give the coefficient the carriers' own sign, and leave the Fermi level within 0.5 eV of the gap. At 300, 600 and 900 K it is still rising at one of those limits."]}, "run_times": {"this_property": ["r²SCAN+SOC single point with band energies, 2 runs (8 atoms, 98 k-points): 7 s (bands at 74 k-points) and 7 s (bands at 49 k-points) on 16 vCPUs (AMD EPYC).", "BoltzTraP2, band interpolation and Boltzmann transport (8 atoms, 5 bands, 83 irreducible k-points): 6 s on 4 vCPUs (AMD EPYC).", "BoltzTraP2, band interpolation and search for valleys (8 atoms, 5 bands, 83 irreducible k-points): 2 s on 4 vCPUs (AMD EPYC).", "Together these used 4.3 vCPU-minutes."]}}